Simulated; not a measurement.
{"material": "amorphous SiO₂/largely crystalline HfO₂ with an oxide layer of 75% Pa and 25% B", "family": "dipole layers between amorphous silica and largely crystalline hafnia", "design": {"dopant": "B", "codopant": "Pa", "share": 75}, "added_cations_1e14_per_cm2": {"B": 1.81, "Pa": 5.44}, "method": "Learned potentials made this structure. NEP89 quenched the two films, and PET-MAD relaxed them, and then, with every mass set to 25 u, melted the middle of the stack at 5000 K, held it at 3200 K for 4.5 ps, cooled it to 1400 K in 9 ps and then to 100 K, and relaxed it. r²SCAN at 500 eV (PAW, Γ point, dipole correction) then relaxed it for up to 12 steps, towards 0.12 eV/Å. Atoms tagged 0 stayed where the potentials put them, and those tagged 2 moved as one body. The undoped stacks' and crystalline oxides' values were calculated beforehand in the DFT code, with the same PAW files. A threshold shift is the vacuum step of a blank, which is the same stack with a layer of HfO₂, less this stack's.", "check_against_measurements": "This method missed its check: for six elements, differences between mean shifts were 0.32 V off, where 0.25 was allowed and predicting no change gives 0.44. That supports a large change's direction, and not its size. The other quantities are unchecked. No measured shift was compared for B. No measured shift was compared for Pa.", "limits": "There is no silicon channel, gate metal or fixed charge, and the layer was put at the interface by hand. The potentials have no explicit long-range electrostatics. PET-MAD's energies favour large dipoles more than r²SCAN's do, so it probably exaggerates differences between layers. The slab's free faces can set its gap. The melt's height is fixed by an assumed volume for each oxide, which the added thickness mostly repeats.", "note": "This is one small glass. Its step scatters from glass to glass by 0.6 to 1.2 V, depending on the layer, so only the mean of many is a prediction. A state's shares are as the DFT code divides it among the atoms, and another division would give other shares.", "zero_of_the_shifts": "The blank only adds HfO₂ to HfO₂, which should shift nothing, yet its vacuum step lies 0.26 ± 0.05 V from that of the stack with no layer, for an unknown cause. So the zero of these shifts is unsure by about that much, and those from the blank were mostly more negative than the measured ones. This layer's mean shift is negative from the blank and positive from the stack with no layer, so the calculation doesn't show which way it moves a threshold.", "threshold_shift_of_all_cells_V": {"mean": -0.244, "standard_error": 0.064, "cells": 126, "mean_from_the_stack_with_no_layer": 0.022}, "r2SCAN": {"vacuum_step_hafnia_less_silica_eV": -0.285, "slab_gap_eV": 1.969, "highest_filled_state_shares": {"O": 0.93, "Si": 0.0, "Hf": 0.07, "Pa": 0.0, "B": 0.0}, "lowest_empty_state_shares": {"O": 0.11, "Si": 0.0, "Hf": 0.0, "Pa": 0.88, "B": 0.0}, "threshold_shift_V": -2.101, "largest_force_left_eV_per_angstrom": 0.8, "dopants": {"B": {"effective_coordination_number": 2.48, "oxygen_bond_angstrom": 1.314, "share_of_its_oxygens_on_Si": 0.6, "share_of_its_oxygens_on_Hf": 0.2}, "Pa": {"effective_coordination_number": 5.64, "oxygen_bond_angstrom": 2.193, "share_of_its_oxygens_on_Si": 0.28, "share_of_its_oxygens_on_Hf": 0.66}}, "Si_O_Si_bridges": 41, "oxygens_on_one_Si": 14, "O_O_bonds": 0}, "structure_from_the_learned_potentials": {"cell_angstrom": [10.5, 10.5, 30.0], "elements": "O Si Si Si O O O Si O O O Si Si O Si O Si Si Si O Si O O Si O O O Si Si O O O O O Si O O Si O O Si O O O O Si O O Si O O O O Si O Si O O O Si Si O O Si O O O O O O O O Hf O O Hf O O O O Hf O O Hf Hf O Hf O O O Hf O Hf O O O O O Hf O Hf O O O Hf O O Hf O O Hf Hf O O Hf O O O O Hf Hf O O O O Hf O Hf O O Hf O O O Hf O O O Hf O Hf O O Hf O O Pa O O Pa O Pa O O Pa O O O O Pa O O O B O Pa O B O O", "tags": "11100011111001000110111001011001110001011000001100101011000001110010000121212211121221122211111221212111221211112122221122111122221211222222112111111111111111111111111111", "positions_angstrom": [[1.606, 5.174, 11.626], [3.173, 5.16, 11.173], [6.562, 7.16, 9.502], [1.159, 3.825, 6.248], [6.919, 7.622, 6.264], [6.469, 1.469, 6.486], [10.122, 3.894, 10.077], [9.258, 2.612, 10.594], [3.466, 8.104, 17.959], [7.766, 0.254, 11.464], [3.782, 9.4, 11.351], [8.874, 3.632, 6.574], [10.361, 4.846, 8.749], [10.419, 4.138, 17.7], [3.841, 4.795, 6.052], [1.033, 4.197, 7.835], [7.846, 0.888, 7.163], [7.135, 1.054, 10.174], [4.104, 0.092, 10.292], [4.77, 3.497, 5.653], [7.389, 5.342, 12.128], [9.81, 1.267, 9.9], [1.787, 5.274, 14.675], [8.081, 8.376, 7.148], [1.217, 0.791, 8.485], [8.919, 4.801, 12.197], [1.856, 8.238, 7.666], [6.276, 4.858, 17.542], [0.372, 0.08, 9.649], [8.982, 2.022, 6.867], [10.392, 9.069, 9.118], [6.21, 4.216, 12.273], [5.709, 8.116, 10.479], [7.081, 5.756, 16.381], [2.26, 1.358, 7.382], [3.602, 4.779, 7.651], [3.718, 9.927, 8.876], [8.545, 0.85, 12.761], [2.317, 4.683, 5.46], [7.649, 2.616, 10.327], [2.027, 1.093, 11.957], [7.567, 8.204, 8.707], [1.594, 2.268, 6.234], [10.159, 4.002, 5.622], [4.715, 6.122, 5.731], [6.066, 3.047, 6.536], [3.513, 6.688, 10.673], [5.572, 0.748, 10.183], [0.318, 7.854, 8.142], [0.245, 6.421, 8.915], [0.872, 8.335, 13.312], [8.157, 9.908, 6.607], [2.457, 0.492, 13.391], [4.162, 3.597, 8.594], [7.614, 1.08, 14.014], [4.372, 7.895, 11.358], [7.372, 3.883, 6.012], [3.384, 2.216, 8.195], [7.768, 0.681, 8.748], [3.17, 9.232, 7.499], [5.41, 7.195, 6.74], [3.776, 4.094, 10.086], [7.191, 6.099, 10.627], [7.844, 5.361, 14.972], [5.585, 6.609, 8.256], [2.811, 0.039, 6.606], [3.238, 1.312, 10.896], [9.612, 7.793, 7.021], [8.996, 4.578, 7.896], [4.389, 8.449, 6.808], [5.712, 3.369, 8.108], [1.092, 7.22, 18.71], [4.242, 0.024, 24.111], [8.69, 7.224, 19.368], [5.714, 0.025, 22.726], [10.215, 10.498, 20.182], [2.949, 8.782, 24.484], [8.234, 7.023, 22.532], [1.544, 7.76, 16.032], [3.714, 9.182, 15.27], [0.684, 3.497, 19.921], [8.237, 3.524, 22.533], [10.439, 2.901, 14.751], [4.242, 3.525, 24.114], [6.826, 5.277, 23.018], [6.489, 8.807, 20.97], [3.017, 0.701, 15.273], [5.709, 7.026, 22.724], [0.143, 1.774, 24.534], [0.142, 8.776, 24.537], [2.87, 1.05, 19.471], [6.859, 5.222, 20.879], [7.992, 3.6, 20.296], [10.275, 9.832, 18.161], [7.014, 1.906, 20.873], [2.988, 0.026, 22.526], [5.39, 8.773, 24.54], [0.02, 8.718, 20.992], [9.494, 3.524, 24.115], [2.548, 5.17, 17.332], [1.575, 5.279, 23.012], [8.352, 10.125, 19.566], [4.21, 6.255, 15.391], [1.078, 10.493, 11.124], [1.579, 1.777, 23.011], [0.458, 7.028, 22.722], [9.605, 2.206, 19.851], [6.829, 1.775, 23.02], [1.748, 9.973, 19.572], [1.718, 2.462, 18.428], [1.702, 9.205, 17.619], [3.593, 4.33, 15.722], [5.714, 3.526, 22.727], [8.734, 1.656, 16.734], [1.578, 8.777, 23.01], [0.463, 0.026, 22.721], [0.14, 5.276, 24.537], [5.387, 5.276, 24.54], [3.252, 0.178, 17.54], [3.087, 6.381, 18.968], [9.492, 7.025, 24.114], [8.24, 0.019, 22.534], [6.41, 8.248, 18.494], [7.318, 3.95, 18.4], [1.654, 5.346, 20.391], [6.137, 6.98, 20.16], [2.986, 3.527, 22.53], [9.496, 0.023, 24.113], [8.2, 5.277, 24.488], [8.203, 1.777, 24.489], [8.437, 8.732, 17.986], [2.946, 5.281, 24.483], [4.551, 0.814, 20.277], [1.189, 0.199, 16.084], [6.827, 8.775, 23.017], [2.982, 7.034, 22.528], [0.461, 3.527, 22.722], [2.95, 1.778, 24.483], [4.239, 7.027, 24.112], [5.39, 1.775, 24.54], [10.321, 6.83, 20.377], [1.489, 1.821, 20.851], [8.2, 8.774, 24.49], [6.408, 0.16, 20.131], [4.49, 7.528, 12.914], [5.314, 5.782, 18.459], [5.293, 9.346, 17.008], [6.098, 0.473, 18.122], [2.504, 2.602, 15.73], [0.333, 4.192, 13.135], [4.238, 6.988, 20.385], [0.267, 2.157, 16.703], [9.485, 5.519, 14.937], [5.292, 3.748, 16.795], [6.835, 2.026, 15.809], [9.331, 2.201, 12.219], [9.505, 7.448, 16.82], [3.924, 4.827, 12.574], [5.069, 0.89, 15.566], [0.395, 6.003, 16.662], [9.682, 10.204, 13.21], [7.256, 9.327, 16.351], [4.898, 3.54, 14.221], [5.056, 4.164, 13.028], [1.399, 2.553, 12.251], [2.928, 7.405, 14.352], [9.654, 4.811, 20.432], [0.07, 9.283, 13.227], [7.266, 6.105, 13.613], [7.625, 3.738, 14.937]]}, "structure_after_r2SCAN": {"cell_angstrom": [10.5, 10.5, 30.0], "elements": "O Si Si Si O O O Si O O O Si Si O Si O Si Si Si O Si O O Si O O O Si Si O O O O O Si O O Si O O Si O O O O Si O O Si O O O O Si O Si O O O Si Si O O Si O O O O O O O O Hf O O Hf O O O O Hf O O Hf Hf O Hf O O O Hf O Hf O O O O O Hf O Hf O O O Hf O O Hf O O Hf Hf O O Hf O O O O Hf Hf O O O O Hf O Hf O O Hf O O O Hf O O O Hf O Hf O O Hf O O Pa O O Pa O Pa O O Pa O O O O Pa O O O B O Pa O B O O", "tags": "11100011111001000110111001011001110001011000001100101011000001110010000121212211121221122211111221212111221211112122221122111122221211222222112111111111111111111111111111", "positions_angstrom": [[1.626, 5.301, 11.572], [3.18, 5.303, 11.094], [6.561, 7.173, 9.474], [1.159, 3.825, 6.248], [6.919, 7.622, 6.264], [6.469, 1.469, 6.486], [10.168, 3.889, 10.063], [9.277, 2.627, 10.585], [3.539, 8.154, 17.701], [7.718, 0.313, 11.458], [3.867, 9.531, 11.342], [8.874, 3.632, 6.574], [10.361, 4.846, 8.749], [10.652, 4.089, 17.494], [3.841, 4.795, 6.052], [1.033, 4.197, 7.835], [7.846, 0.888, 7.163], [7.137, 1.115, 10.154], [4.124, 0.181, 10.233], [4.77, 3.497, 5.653], [7.372, 5.3, 12.016], [9.805, 1.267, 9.896], [1.809, 5.301, 14.577], [8.081, 8.376, 7.148], [1.217, 0.791, 8.485], [8.896, 4.748, 12.067], [1.856, 8.238, 7.666], [6.436, 4.864, 17.348], [0.357, 0.082, 9.625], [8.982, 2.022, 6.867], [10.392, 9.069, 9.118], [6.167, 4.206, 12.129], [5.751, 8.19, 10.414], [7.214, 5.788, 16.211], [2.26, 1.358, 7.382], [3.602, 4.779, 7.651], [3.718, 9.927, 8.876], [8.58, 0.842, 12.732], [2.317, 4.683, 5.46], [7.681, 2.665, 10.277], [2.028, 1.204, 11.798], [7.567, 8.204, 8.707], [1.594, 2.268, 6.234], [10.159, 4.002, 5.622], [4.715, 6.122, 5.731], [6.066, 3.047, 6.536], [3.504, 6.848, 10.63], [5.568, 0.87, 10.11], [0.318, 7.854, 8.142], [0.245, 6.421, 8.915], [1.049, 8.422, 13.097], [8.157, 9.908, 6.607], [2.522, 0.615, 13.195], [4.162, 3.597, 8.594], [7.77, 1.03, 14.06], [4.431, 8.023, 11.302], [7.372, 3.883, 6.012], [3.384, 2.216, 8.195], [7.768, 0.681, 8.748], [3.17, 9.232, 7.499], [5.41, 7.195, 6.74], [3.776, 4.18, 10.061], [7.18, 6.106, 10.563], [7.912, 5.28, 14.813], [5.585, 6.609, 8.256], [2.811, 0.039, 6.606], [3.216, 1.412, 10.728], [9.612, 7.793, 7.021], [8.996, 4.578, 7.896], [4.389, 8.449, 6.808], [5.712, 3.369, 8.108], [1.147, 7.154, 18.557], [4.751, 0.114, 23.756], [8.66, 7.299, 19.071], [6.223, 0.115, 22.371], [10.276, 10.552, 19.857], [3.458, 8.872, 24.128], [8.743, 7.113, 22.176], [1.609, 7.703, 15.831], [3.715, 9.158, 15.117], [1.101, 3.585, 19.66], [8.746, 3.614, 22.178], [10.633, 2.934, 14.582], [4.751, 3.615, 23.758], [7.335, 5.367, 22.662], [7.015, 8.846, 20.676], [3.19, 0.704, 15.022], [6.218, 7.116, 22.368], [0.652, 1.864, 24.179], [0.651, 8.866, 24.181], [3.103, 0.953, 19.218], [7.277, 5.3, 20.542], [8.348, 3.648, 19.972], [10.374, 9.759, 17.843], [7.236, 1.993, 20.512], [3.498, 0.116, 22.17], [5.899, 8.863, 24.184], [-0.004, 8.835, 20.733], [10.003, 3.614, 23.759], [2.7, 5.19, 17.219], [2.084, 5.369, 22.657], [8.465, 10.278, 19.088], [4.282, 6.207, 15.198], [1.111, 10.509, 11.072], [2.088, 1.866, 22.655], [0.967, 7.118, 22.366], [9.997, 2.22, 19.757], [7.338, 1.865, 22.664], [1.785, 10.072, 19.289], [1.924, 2.361, 18.16], [1.778, 9.191, 17.302], [3.694, 4.302, 15.624], [6.223, 3.616, 22.371], [8.987, 1.635, 16.666], [2.087, 8.867, 22.654], [0.972, 0.116, 22.365], [0.649, 5.366, 24.181], [5.896, 5.366, 24.184], [3.33, 0.216, 17.227], [3.277, 6.419, 18.829], [10.001, 7.115, 23.758], [8.749, 0.109, 22.178], [6.509, 8.465, 18.292], [7.53, 3.915, 18.106], [2.207, 5.232, 20.208], [6.425, 7.069, 19.9], [3.496, 3.617, 22.174], [10.006, 0.112, 23.757], [8.709, 5.367, 24.132], [8.712, 1.867, 24.133], [8.512, 8.792, 17.584], [3.456, 5.371, 24.128], [4.739, -0.136, 19.466], [1.31, 0.172, 15.794], [7.336, 8.865, 22.661], [3.491, 7.124, 22.172], [0.97, 3.617, 22.366], [3.459, 1.868, 24.127], [4.748, 7.117, 23.756], [5.899, 1.865, 24.184], [10.209, 6.982, 20.181], [2.128, 2.065, 20.567], [8.709, 8.864, 24.134], [6.678, 0.174, 19.894], [4.629, 7.654, 12.844], [5.539, 5.806, 18.296], [5.267, 9.54, 16.974], [6.391, 0.901, 17.754], [2.603, 2.568, 15.586], [0.339, 4.251, 13.028], [4.522, 7.294, 20.028], [0.488, 2.098, 16.505], [9.553, 5.454, 14.736], [5.408, 3.779, 16.64], [7.019, 1.91, 15.92], [9.347, 2.214, 12.202], [9.584, 7.419, 16.566], [3.974, 5.047, 12.484], [5.179, 0.858, 15.408], [0.501, 5.975, 16.518], [9.744, 10.174, 13.037], [7.225, 9.489, 16.153], [4.788, 3.537, 14.017], [5.019, 4.219, 12.89], [1.364, 2.644, 12.048], [3.027, 7.363, 14.178], [10.019, 4.891, 20.065], [0.216, 9.343, 12.994], [7.274, 6.046, 13.496], [7.638, 3.68, 14.865]]}, "run_times": ["melt and quench of 2 cells with the learned potential PET-MAD, 64 runs (170 atoms): 2,174 to 5,826 s each on 4 vCPUs (AMD EPYC, Intel Xeon).", "r²SCAN relaxation, 128 runs (170 atoms): 224 to 2,794 s each on 16 vCPUs (AMD EPYC, Intel Xeon).", "HSE06 single point, 4 runs (170 atoms): 547 to 1,471 s each on 16 vCPUs (AMD EPYC, Intel Xeon)."]}